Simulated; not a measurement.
{"formula": "LiBO2", "space_group": "I-42d", "property": "point defect", "of": {"defect": "O vacancy"}, "method": {"name": "DD-RSH-CAM supercell at one k-point, with the atoms held where r²SCAN left them after a search in PBEsol, and corrected for its size", "program": "VASP 6.6.1, with our DFT code for the band gap and the permittivities, and pydefect 0.10.1 for the correction", "known_error": "Seven anion vacancies' levels were 0.2 eV from measured ones on average."}, "notes": ["Charges from +2 to 0 were calculated, in a supercell of 128 atoms whose images lie 10.6 Å apart. There, at one mean-value k-point, away from Γ, VASP relaxed seven defect structures with PBEsol, and then, with r²SCAN, the best at each charge that the defect held. A relaxation stops, often at its first step in the second functional, once it is predicted to gain under 4 meV more in the first or 8 meV in the second, and that gain is counted. One that runs out of steps may have up to 50 meV left. The size correction (after Kumagai and Oba) uses a static permittivity of 6.5 to 9.9 by axis.", "In our tests on nine oxides of Zn, Cd or main-group metals, DD-RSH-CAM's gap was always wider than the measured one, by 0.7 eV on average. So this gap may be too wide, and levels may lie nearer one edge or both than is given.", "The remaining notes are on the crystal's structure and ground state.", "The measured crystal that matches it was made under high pressure, and may be only metastable at normal pressure.", "The gap in r²SCAN is typically 20 to 30% too narrow, by our tests."], "caution": "Some of these results are doubtful; see the notes after them.", "structure": {"cell": {"a": 4.177, "c": 6.535}, "sites": [["Li", "4a", 0, 0, 0], ["B", "4b", 0, 0, 0.5], ["O", "8d", 0.3412, 0.25, 0.125]], "relaxed_in": "r²SCAN", "starting_structure": "a measured one from the Crystallography Open Database"}, "values": {"host_band_gap_eV": 11.69, "stable_charges": [2, 0], "further_charges_may_be_stable": true, "transition_levels": [{"charges": "+2/0", "above_valence_band_eV": 6.09, "below_conduction_band_eV": 5.6}]}, "ground_state": {"method": "r²SCAN", "program": "our DFT code", "energy_above_hull_meV_per_atom": 0, "magnetic_order": "none"}, "notes_on_the_results": {"notes": ["VASP then ran DD-RSH-CAM on three of the defect's structures and on the perfect cell, with the atoms held. Those are the states that were stable in r²SCAN or might become so, and the hybrid hasn't tested any other charge. The valence-band top is the perfect cell's highest level, moved by r²SCAN's step from its k-point to the true top, and the gap of 11.7 eV is DD-RSH-CAM's by our DFT code. DD-RSH-CAM's share of exact exchange falls from 100% at short range to 36% at long range, which is the inverse of the crystal's electronic permittivity, and is half way between at 0.3 Å.", "As the Fermi level rises through the gap, the defect's charge goes from +2 to 0. (+2/0) lies 6.09 eV above the valence-band top and 5.60 eV below the conduction-band bottom. It takes more than one electron at once (negative U), and there the charge +1 lies 0.12 eV higher. No negative state was found to be stable in the gap.", "Counting from the valence-band top, the study from r²SCAN's energies, in HSE06's gap of 9.2 eV, has (+2/0) at 4.28 eV. That puts (+2/0) 4.93 eV below HSE06's conduction-band bottom.", "At a charge of +2, its 2 nearest B (at first 1.48 Å away) move about 0.4 Å outwards. At a charge of 0, its 2 nearest B (at first 1.48 Å away) move about 0.15 Å inwards.", "No run was made at a negative charge, since the search stops where PBEsol shows no level of the defect's own for more electrons, so such a state isn't ruled out."]}, "run_times": {"this_property": ["Our DFT code, r²SCAN DFPT permittivity and Born charges with their ground state (8 atoms, 144 k-points, further k-points of its own for the field's response): 8 s on 4 vCPUs (AMD EPYC).", "Our DFT code, RPA@r²SCAN dielectric matrix at one q-point with its ground state (8 atoms, 2×2×2 k-mesh, 512 empty bands, 150 eV screening cutoff): 4 s on 4 vCPUs (Intel Xeon).", "Our DFT code, DD-RSH-CAM single point (8 atoms, 5×5×5 k-mesh): 8 s on 16 vCPUs (Intel Xeon).", "Our DFT code, DD-RSH-CAM's screened stand-in single point with band energies (8 atoms, 5×5×5 k-mesh, bands at 3 k-points): 24 s on 16 vCPUs (Intel Xeon).", "Our DFT code, r²SCAN single point (8 atoms, 144 k-points): 5 s on 4 vCPUs (AMD EPYC).", "Our DFT code, HSE06 single point with band energies (8 atoms, 5×5×5 k-mesh, bands at 3 k-points): 12 s on 16 vCPUs (AMD EPYC).", "Our DFT code, r²SCAN single point with band energies (8 atoms, 7×7×7 k-mesh, bands at 4 k-points): 5 s on 4 vCPUs (AMD EPYC).", "Our DFT code, r²SCAN DFPT Γ-point phonons, permittivity and Born charges with their ground state (8 atoms, 144 k-points, further k-points of its own for the field's response): 16 s on 4 vCPUs (AMD EPYC).", "pydefect, finite-size charge corrections, 8 runs: 2 to 3 s each on 4 vCPUs (AMD EPYC), summing to 20 s.", "Its runs, timed or not, include those on the perfect crystal, and the semilocal search for the defect's structures."]}}